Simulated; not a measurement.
{"formula": "ZrMo2O8", "space_group": "Pmn2_1", "property": "core-level shift in X-ray photoemission", "of": {"line": "Mo 3d", "reference": "molybdenum, in space group 229"}, "method": {"name": "r²SCAN without spin–orbit coupling, with a core electron taken out of one atom in a supercell of 44 atoms, and the valence electrons relaxed (ΔSCF). Our own script subtracts the reference crystal's result", "program": "VASP 6.6.1, with our DFT code and pydefect 0.10.1 for a charged supercell's images", "known_error": "In our tests on 16 lines of oxides with a gap, 11 shifts were 0.4 to 1.5 eV above the measured ones, by 1.1 on average, and the others, which were Ti's and those of the narrow-gap Bi₂O₂Se, were up to 0.8 below them."}, "notes": ["The hole leaves the supercell charged. The screening part includes a correction of +0.64 eV for its periodic images, with the electrons' permittivity of 3.3 to 3.6 that our DFT code gives in r²SCAN.", "Counted from the valence band's top, as the known error's measurements of such crystals are too, a shift tells as much of that top as of the atom's charge. Counted from the Fermi level, as most spectra are, the line would lie higher by up to that top's real distance from the conduction band. The top is r²SCAN's, whose error differs between kinds of state, so a small shift between two crystals with unlike tops may be the functional's.", "The sites of Mo are numbered as the structure lists them, and a value without a site is the mean over its atoms.", "A positive shift is a higher binding energy than the reference's. The initial-state part is from the level's depth in the ground state, and the screening part is positive where the hole is screened less well than in the reference. Satellites, vibrations and surfaces are left out.", "The level's depth is from the crystal's own cell, and the screening part from two runs of the supercell with the same settings, with the hole and without. There the hole's atom is a species of its own, and the others may have softer PAW files.", "The reference was calculated at its measured structure.", "The remaining notes are on the crystal's structure and ground state.", "A real form can lie above another if it is made at high pressure or temperature. DFT can also misrank two forms, as r²SCAN puts rutile above anatase, and hcp Co above bcc.", "In a wide-gap oxide of Ti, V, Nb, Ta, Mo or W, the gap in r²SCAN is typically 0 to 15% below the measured edge of absorption, by our tests."], "caution": "The crystal's structure or ground state is in some doubt; see the notes after the results.", "structure": {"cell": {"a": 5.908, "b": 7.342, "c": 9.194}, "sites": [["Zr", "2a", 0, 0.2389, 0], ["Mo", "2a", 0, 0.078, 0.4012], ["Mo", "2a", 0, 0.5459, 0.676], ["O", "2a", 0, 0.1268, 0.2119], ["O", "2a", 0, 0.2756, 0.4991], ["O", "2a", 0, 0.3494, 0.7951], ["O", "2a", 0, 0.7238, 0.7929], ["O", "4b", 0.2433, 0.9453, 0.447], ["O", "4b", 0.2455, 0.4196, 0.0725]], "relaxed_in": "r²SCAN", "starting_structure": "a calculated one from the Materials Project"}, "values": {"binding_energy_from_the_valence_band_top_eV": 229.66, "binding_energy_shift_eV": 1.76, "initial_state_part_eV": -0.37, "screening_part_eV": 2.12, "binding_energy_from_the_valence_band_top_by_site_eV": {"Mo1": 229.68, "Mo2": 229.64}, "binding_energy_shift_by_site_eV": {"Mo1": 1.78, "Mo2": 1.74}, "initial_state_part_by_site_eV": {"Mo1": -0.35, "Mo2": -0.39}, "screening_part_by_site_eV": {"Mo1": 2.12, "Mo2": 2.13}, "counted_from": "the valence band's top", "reference_counted_from": "the Fermi level"}, "ground_state": {"method": "r²SCAN", "program": "our DFT code", "energy_above_hull_meV_per_atom": 8, "magnetic_order": "none"}, "notes_on_the_results": {"notes": ["The remaining notes are on the crystal's structure and ground state.", "The crystal lies 8 meV per atom above another structure of this formula, a measured one (COD 1540280) in space group C2/c."]}, "run_times": {"this_property": ["Our DFT code, r²SCAN DFPT permittivity and Born charges with their ground state (22 atoms, 24 k-points, further k-points of its own for the field's response): 10 s on 16 vCPUs (AMD EPYC).", "pydefect, image-charge correction: 1 s on 4 vCPUs (AMD EPYC).", "Its runs, timed or not, include those on its reference."]}}